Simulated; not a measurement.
{"material": "amorphous Ti₀.₈Ga₀.₂O₁.₉ on GaAs", "family": "amorphous insulators on silicon, germanium and other cubic channels", "design": {"channel": "GaAs", "host": "Ti", "guest": "Ga", "share": 0.2, "nitrogen": 0}, "what": "band alignment of amorphous Ti₀.₈Ga₀.₂O₁.₉ and GaAs(001), as the mean of 10 stacks", "method": "A stack is periodic, with two abrupt interfaces on GaAs(001), and has no native oxide, interlayer or hydrogen. No fixed charge is added. Both of the channel's faces end in Ga. The insulator has just enough extra anions to take the electrons of the faces' cut bonds. The insulator was melted and quenched between the faces by the learned potential PET-MAD, with every mass set to 25 u, under restraints that keep the channel whole, its back bonds free of anions, the anions apart and the film unpolarised. Then r²SCAN relaxed it for up to about eight steps at one k-point, with the channel's inner planes held, and lined up the two sides by the potentials at their atoms. The insulator's edges are medians over 6 cells of the glass alone, which PET-MAD quenched and r²SCAN relaxed. They are from PBE0 with 1/ε∞ of exact exchange, in one snapshot of PET-MAD's zero-point and 300 K vibrations. The channel's edges are HSE06's at r²SCAN's lattice, with the valence edge raised as spin–orbit coupling raises r²SCAN's. The code is our DFT code, but for the channel's lattice and spin–orbit shift and the glass's ε∞, which are VASP's. VASP is version 6.6.1, in our patched build r9 for the channel, and our patched build r10 for the permittivity. Stacks and cells of the glass are tested by their structures, with limits of our own, and those that fail are left out of the means. A stack fails if no chain of bonds leads through its insulator, if it holds a molecule of N₂, or if it partly crystallised. A cell of the glass fails for either of the last two reasons, and also counts as partly crystallised if neighbouring cations' bond-order vectors q₆ overlap by over 0.5 on average. One with a bond between two anions is also run in r²SCAN on 2×2×2 k-points, and fails unless it has a gap of at least 0.5 eV there. Any that fail several tests are counted under only one. The method's own check against measurements was made without these tests. In 4 of the 6 cells of the glass that count, the conduction edge passes over a different number of empty levels in the snapshot than at rest, so its shift with the vibrations is partly a change of level. PET-MAD gives forces in two ways, as the gradient of its energy and by a quicker direct prediction, which needn't agree with it. The glass alone was quenched with the gradient. The stacks, and the glasses in the method's own check against measurements, were quenched with the direct forces. On average, the middles of the stacks' films are 89% as dense as the glass. The optical permittivity is from r²SCAN in VASP.", "check_against_measurements": {"summary": "This method failed its check, against internal photoemission from one group on 12 channels and photoemission from seven groups on silicon. Between channels, a change in the insulator's conduction edge over the channel's valence edge was 0.68 eV off (root mean square), where 0.5 was allowed and predicting no change gives 0.70. A change of insulator was 0.69 eV off for electrons, against 0.64, and 0.87 for holes, against 0.92. Without silica, both were about twice as far off as predicting no change. Against internal photoemission, the conduction edges of insulators other than silica lay 0.5 eV too low on silicon, on average, and 0.5 eV too high on germanium. Barriers for holes were 0.7 eV too high on average, and Al₂O₃'s and HfO₂'s on silicon 0.9 to 2.3 eV too high. Nine of the alloy channels weren't compared, SiGe among them. The channel's gap, which the barrier for electrons subtracts, is unchecked, as are the density, the permittivity and the bonds.", "properties": {}}, "caveats": ["The potential feels no long-range field, and it sets where the ions near the interface end up, and so the interface's dipole. Melting eight pairs again in r²SCAN moved their mean barriers by up to 0.7 eV, and the standard errors leave that out.", "A stack has a gap if r²SCAN gives it over 0.3 eV at its one k-point. The others are averaged in, and the mean is unsound if they are the majority.", "By our own rule, a cell is partly crystallised if its cations' strongest Bragg peak is over half a perfect crystal's. Glassy ones have 0.15 to 0.4 of it, and some lie between.", "The hybrid's gaps of these glasses can miss those of real films by about 2 eV either way. Silica's is 9.9 eV against a measured 8.9 (Afanas'ev and Stesmans, 2000)."], "percent_of_stacks_with_a_gap": 90.0, "channel_gap_ev": 1.231, "values": {"electron_barrier_ev": 0.714, "hole_barrier_ev": 2.943, "insulator_gap_ev": 4.889, "density_g_cm3": 3.468, "optical_permittivity": 4.238}, "standard_errors_of_sampling": {"electron_barrier_ev": 0.126, "hole_barrier_ev": 0.101, "insulator_gap_ev": 0.119, "density_g_cm3": 0.065, "optical_permittivity": 0.09}, "standard_deviation_between_stacks_ev": 0.287, "with_the_glass_edges_from": {"r2scan": {"electron_barrier_ev": -0.028, "hole_barrier_ev": 2.227}, "hse06": {"electron_barrier_ev": 0.505, "hole_barrier_ev": 2.896}, "dielectric_dependent_pbe0_at_rest": {"electron_barrier_ev": 0.819, "hole_barrier_ev": 3.219}}, "tests_of_the_structures": {"stacks": {"calculated": 10, "passed": 10}, "cells_of_the_glass": {"calculated": 6, "passed": 6}}, "definitions": "The barrier for holes is the channel's valence edge less the insulator's, and that for electrons is the insulator's conduction edge less the channel's. By our own rule, the glass's valence edge passes over one filled level for every 20 anions, which in oxides usually puts it 0.2 to 0.7 eV under the highest, and with nitrogen can put it further. Its conduction edge passes over up to as many empty levels that are spread over fewer than ten atoms.", "run_times": ["r²SCAN and HSE06 on the channel's crystal in our DFT code (8 atoms): 46 s on 16 vCPUs (Intel Xeon).", "melt and quench of the insulator on the channel with PET-MAD, 10 runs (245 atoms): 866 to 1,186 s each on 16 vCPUs (Intel Xeon).", "r²SCAN relaxation of the stack in our DFT code, 10 runs (245 atoms): 267 to 731 s each on 16 vCPUs (Intel Xeon).", "melt, quench and vibrations of the glass with PET-MAD, on its energy's gradient, 6 runs (116 atoms): 4,272 to 4,612 s each on 4 vCPUs (AMD EPYC).", "r²SCAN relaxation of the glass in our DFT code, 6 runs (116 atoms): 158 to 660 s each on 16 vCPUs (AMD EPYC).", "levels of the glass in our DFT code, once with HSE06 and twice with dielectric-dependent PBE0, 6 runs (116 atoms): 365 to 1,112 s each on 16 vCPUs (AMD EPYC, Intel Xeon)."]}